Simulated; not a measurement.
{"formula": "BAs", "space_group": "F-43m", "property": "core-level binding energy in X-ray photoemission", "of": {"line": "B 1s"}, "method": {"name": "HSE06 without the valence electrons' spin–orbit coupling, with a core electron taken out of one atom in a supercell of 54 atoms, and the valence electrons relaxed (ΔSCF)", "program": "dft", "known_error": "In our tests without moments, this calculation in HSE06 missed 25 measured lines of B to Ti by 0.45 eV on average, mostly on the low side."}, "notes": ["The hole leaves the supercell charged. The DFT code adds 0.25 eV for its periodic images, with the electrons' permittivity of 9.3 that it gives in r²SCAN.", "Counted from the valence band's top, an energy tells as much of that top as of the atom's charge, and a spectrum that is counted from the Fermi level would lie higher.", "The energies are the calculation's own, with no measured line to set their scale. In the supercell, the DFT code's search for a lower state of the electrons was off. Satellites, vibrations and surfaces are left out.", "The remaining notes are on the crystal's structure and ground state.", "The gap in r²SCAN is typically 20 to 30% too narrow, by our tests."], "structure": {"cell": {"a": 4.784}, "sites": [["B", "4a", 0, 0, 0], ["As", "4c", 0.25, 0.25, 0.25]], "relaxed_in": "r²SCAN", "starting_structure": "a measured one from the Crystallography Open Database"}, "values": {"binding_energy_from_the_valence_band_top_eV": 188.08, "counted_from": "the valence band's top"}, "ground_state": {"method": "r²SCAN", "program": "dft", "energy_above_hull_meV_per_atom": 19, "magnetic_order": "none"}, "notes_on_the_results": {"notes": ["The same calculation in plain r²SCAN gives 188.70 eV. Part of that difference is the core's own, and alike in all of the element's crystals."]}, "run_times": {"this_property": ["HSE06 single point (2 atoms, 6×6×6 k-mesh): 5 s on 16 vCPUs (AMD EPYC).", "r²SCAN DFPT permittivity and Born charges with their ground state (2 atoms, 9×9×9 k-mesh, 9×9×9 k-mesh for the density and further k-points of its own for the field's response): 6 s on 4 vCPUs (AMD EPYC).", "pydefect, image-charge correction: 1 s on 4 vCPUs (AMD EPYC).", "HSE06 ΔSCF core-level binding energy from a ground state and a spin-polarised core-hole run (54 atoms, 2×2×2 k-mesh): 7.5 min on 16 vCPUs (AMD EPYC).", "r²SCAN single point (2 atoms, 6×6×6 k-mesh): 3 s on 4 vCPUs (AMD EPYC).", "r²SCAN ΔSCF core-level binding energy from a ground state and a spin-polarised core-hole run (54 atoms, 2×2×2 k-mesh): 19 s on 16 vCPUs (AMD EPYC).", "Together these used 2.1 vCPU-hours."]}}